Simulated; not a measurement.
{"material": "amorphous SiO₂/largely crystalline HfO₂ with an oxide layer of 75% Ba and 25% Y", "family": "dipole layers between amorphous silica and largely crystalline hafnia", "design": {"dopant": "Ba", "codopant": "Y", "share": 25}, "added_cations_1e14_per_cm2": {"Ba": 5.44, "Y": 1.81}, "method": "Learned potentials made this structure. NEP89 quenched the two films, and PET-MAD relaxed them, and then, with every mass set to 25 u, melted the middle of the stack at 5000 K, held it at 3200 K for 4.5 ps, cooled it to 1400 K in 9 ps and then to 100 K, and relaxed it. r²SCAN at 500 eV (PAW, Γ point, dipole correction) then relaxed it for up to 12 steps, towards 0.12 eV/Å. Atoms tagged 0 stayed where the potentials put them, and those tagged 2 moved as one body. The undoped stacks' and crystalline oxides' values were calculated beforehand in the DFT code, with the same PAW files. A threshold shift is the vacuum step of a blank, which is the same stack with a layer of HfO₂, less this stack's.", "check_against_measurements": "This method missed its check: for six elements, differences between mean shifts were 0.32 V off, where 0.25 was allowed and predicting no change gives 0.44. That supports a large change's direction, and not its size. The other quantities are unchecked. No measured shift was compared for Ba. Measured with Y alone, in other stacks: −0.14 V for 0.1 nm of its oxide, and −0.22 V for 0.7 nm (Zheng et al., IEEE Transactions on Electron Devices, 2022).", "limits": "There is no silicon channel, gate metal or fixed charge, and the layer was put at the interface by hand. The potentials have no explicit long-range electrostatics. PET-MAD's energies favour large dipoles more than r²SCAN's do, so it probably exaggerates differences between layers. The slab's free faces can set its gap. The melt's height is fixed by an assumed volume for each oxide, which the added thickness mostly repeats.", "note": "This is one small glass. Its step scatters from glass to glass by 0.6 to 1.2 V, depending on the layer, so only the mean of many is a prediction. A state's shares are as the DFT code divides it among the atoms, and another division would give other shares.", "zero_of_the_shifts": "The blank only adds HfO₂ to HfO₂, which should shift nothing, yet its vacuum step lies 0.26 ± 0.05 V from that of the stack with no layer, for an unknown cause. So the zero of these shifts is unsure by about that much, and those from the blank were mostly more negative than the measured ones.", "threshold_shift_of_all_cells_V": {"mean": -1.22, "standard_error": 0.086, "cells": 128, "mean_from_the_stack_with_no_layer": -0.955}, "r2SCAN": {"vacuum_step_hafnia_less_silica_eV": -1.101, "slab_gap_eV": 4.069, "highest_filled_state_shares": {"O": 0.96, "Si": 0.02, "Hf": 0.0, "Y": 0.0, "Ba": 0.02}, "lowest_empty_state_shares": {"O": 0.4, "Si": 0.0, "Hf": 0.6, "Y": 0.0, "Ba": 0.0}, "threshold_shift_V": -0.314, "largest_force_left_eV_per_angstrom": 0.094, "dopants": {"Ba": {"effective_coordination_number": 4.69, "oxygen_bond_angstrom": 2.643, "share_of_its_oxygens_on_Si": 0.5, "share_of_its_oxygens_on_Hf": 0.58}, "Y": {"effective_coordination_number": 5.91, "oxygen_bond_angstrom": 2.299, "share_of_its_oxygens_on_Si": 0.77, "share_of_its_oxygens_on_Hf": 0.31}}, "Si_O_Si_bridges": 40, "oxygens_on_one_Si": 16, "O_O_bonds": 0}, "structure_from_the_learned_potentials": {"cell_angstrom": [10.5, 10.5, 29.0], "elements": "O O O O O Si Si O Si Si Si O Si Si O O O Si O Si Si O O Si Si Si O O O O O Si O O O O O O O O Si O O O Si O O O O O O O O Si O O O Si Si O Si Si Si O Si O Si O O O O O Hf O O O Hf O Hf O O O O O O O Hf O O O Hf Hf O O O O Hf O O O O O O Hf Hf O Hf O Hf O O Hf O O Hf Hf O O Hf O Hf O Hf O Hf O Hf O O Hf O Hf O O Hf O O O O O O O Hf Hf O O Y Ba O O Ba Ba O Ba O Ba O Ba O O Y", "tags": "10101100000011110010110100110001001100111010000101011100101101001011011021122222121211221221222121211111111222211122211221121112221212122121121111111111111111111", "positions_angstrom": [[10.375, 7.767, 11.096], [6.463, 9.793, 5.1], [8.483, 4.374, 14.818], [7.145, 3.904, 5.481], [8.53, 5.657, 12.45], [9.426, 0.752, 8.901], [5.062, 9.721, 5.938], [4.737, 3.018, 6.024], [2.286, 0.317, 6.018], [1.471, 7.931, 7.287], [6.609, 5.971, 8.373], [3.157, 4.156, 7.754], [1.101, 5.99, 14.867], [8.642, 4.207, 11.648], [1.27, 8.119, 8.873], [4.866, 3.98, 12.927], [5.326, 6.929, 7.999], [5.747, 4.28, 6.216], [10.196, 6.486, 14.103], [3.699, 2.698, 7.214], [0.696, 8.824, 10.201], [6.303, 1.733, 13.279], [3.79, 0.089, 5.382], [5.826, 2.893, 12.271], [8.681, 3.822, 6.049], [6.807, 9.943, 8.367], [10.18, 10.084, 9.783], [4.352, 8.141, 10.665], [4.597, 8.189, 5.828], [6.177, 4.528, 7.767], [0.676, 4.201, 8.393], [3.943, 1.79, 9.9], [8.748, 3.639, 7.669], [8.982, 10.395, 5.161], [0.678, 5.31, 16.268], [6.544, 6.351, 9.969], [1.889, 9.407, 6.729], [8.011, 6.479, 7.653], [9.806, 2.18, 9.587], [7.783, 0.651, 8.921], [2.161, 4.146, 9.124], [4.516, 2.015, 8.433], [1.955, 9.249, 11.151], [9.978, 0.842, 7.377], [9.97, 1.032, 5.761], [5.452, 10.163, 7.477], [8.366, 7.775, 5.338], [2.548, 2.708, 9.935], [2.732, 6.909, 7.034], [1.445, 1.642, 15.305], [0.962, 0.732, 5.154], [3.658, 0.214, 10.018], [4.978, 2.246, 11.021], [1.318, 0.026, 15.233], [9.45, 2.54, 5.402], [2.49, 1.681, 6.891], [6.494, 7.86, 12.104], [7.912, 9.303, 5.679], [6.011, 7.832, 10.605], [6.588, 9.031, 9.664], [9.066, 6.73, 6.393], [8.666, 5.772, 14.136], [4.341, 6.862, 6.689], [4.889, 5.607, 5.784], [3.579, 9.545, 11.157], [9.337, 5.275, 5.711], [9.735, 3.671, 8.931], [4.126, 10.076, 12.546], [0.046, 7.358, 6.723], [2.08, 5.203, 10.34], [9.152, 4.664, 10.112], [7.828, 9.237, 7.313], [9.655, 9.34, 22.36], [6.916, 5.95, 19.675], [5.503, 2.004, 16.036], [0.267, 0.59, 22.08], [6.986, 7.589, 23.451], [5.835, 2.34, 23.89], [4.395, 2.338, 22.371], [3.027, 9.331, 23.833], [1.402, 7.398, 18.429], [0.582, 5.84, 23.896], [3.778, 3.661, 17.981], [5.835, 5.843, 23.89], [9.47, 5.935, 20.17], [9.485, 9.307, 20.201], [6.987, 4.09, 23.456], [3.025, 5.834, 23.844], [4.208, 9.292, 20.245], [0.268, 4.088, 22.084], [9.652, 2.34, 22.363], [3.26, 8.488, 16.186], [2.99, 0.588, 21.885], [5.515, 4.088, 22.074], [3.026, 2.33, 23.849], [6.778, 8.055, 17.72], [9.653, 5.84, 22.359], [5.053, 9.6, 16.392], [0.583, 2.337, 23.9], [1.696, 2.176, 19.609], [9.116, 4.409, 17.998], [6.576, 3.454, 18.626], [1.28, 4.733, 19.067], [5.191, 2.179, 17.936], [10.491, 5.873, 18.16], [7.735, 6.97, 14.705], [0.177, 9.2, 18.409], [5.516, 7.586, 22.065], [4.398, 5.836, 22.37], [2.992, 7.576, 21.884], [8.274, 2.344, 23.828], [8.026, 7.573, 19.689], [3.98, 0.511, 18.235], [1.757, 5.161, 13.598], [1.735, 7.585, 23.47], [1.733, 4.085, 23.476], [8.243, 4.09, 21.871], [4.247, 2.283, 20.269], [6.564, 8.264, 15.726], [8.242, 0.594, 21.871], [6.984, 0.59, 23.454], [6.935, 9.271, 19.988], [2.882, 7.687, 19.751], [8.274, 9.34, 23.821], [2.908, 3.921, 19.755], [8.976, 2.342, 20.155], [8.261, 0.484, 19.676], [2.99, 4.078, 21.892], [0.584, 9.338, 23.897], [4.4, 9.336, 22.362], [9.535, 0.356, 18.101], [1.735, 0.586, 23.472], [3.974, 7.96, 18.076], [0.271, 7.59, 22.075], [8.083, 4.215, 19.677], [5.835, 9.34, 23.883], [8.275, 5.844, 23.823], [3.781, 5.853, 20.103], [8.245, 7.588, 21.868], [6.645, 0.722, 18.444], [4.826, 7.297, 15.396], [5.513, 0.59, 22.069], [2.866, 0.666, 19.868], [5.476, 9.496, 18.547], [10.051, 3.641, 12.217], [2.116, 7.209, 15.164], [5.015, 0.389, 14.454], [1.81, 2.592, 12.921], [7.012, 9.859, 14.684], [7.251, 3.449, 11.613], [8.727, 9.03, 12.83], [7.98, 2.014, 15.285], [0.09, 10.144, 14.294], [5.405, 5.627, 17.648], [9.365, 7.655, 18.087], [4.341, 6.363, 13.015], [2.871, 9.995, 14.873], [0.494, 2.616, 17.462], [1.668, 9.53, 19.738], [1.319, 9.71, 16.739], [0.487, 5.782, 11.749]]}, "structure_after_r2SCAN": {"cell_angstrom": [10.5, 10.5, 29.0], "elements": "O O O O O Si Si O Si Si Si O Si Si O O O Si O Si Si O O Si Si Si O O O O O Si O O O O O O O O Si O O O Si O O O O O O O O Si O O O Si Si O Si Si Si O Si O Si O O O O O Hf O O O Hf O Hf O O O O O O O Hf O O O Hf Hf O O O O Hf O O O O O O Hf Hf O Hf O Hf O O Hf O O Hf Hf O O Hf O Hf O Hf O Hf O Hf O O Hf O Hf O O Hf O O O O O O O Hf Hf O O Y Ba O O Ba Ba O Ba O Ba O Ba O O Y", "tags": "10101100000011110010110100110001001100111010000101011100101101001011011021122222121211221221222121211111111222211122211221121112221212122121121111111111111111111", "positions_angstrom": [[10.27, 7.699, 11.011], [6.463, 9.793, 5.1], [8.31, 4.247, 14.641], [7.145, 3.904, 5.481], [8.37, 5.57, 12.318], [9.419, 0.742, 8.895], [5.062, 9.721, 5.938], [4.737, 3.018, 6.024], [2.286, 0.317, 6.018], [1.471, 7.931, 7.287], [6.609, 5.971, 8.373], [3.157, 4.156, 7.754], [0.987, 5.805, 14.714], [8.558, 4.118, 11.557], [1.259, 8.11, 8.863], [4.902, 3.837, 12.857], [5.326, 6.929, 7.999], [5.747, 4.28, 6.216], [10.093, 6.296, 13.939], [3.699, 2.698, 7.214], [0.624, 8.771, 10.182], [6.355, 1.587, 13.165], [3.79, 0.089, 5.382], [5.832, 2.742, 12.18], [8.681, 3.822, 6.049], [6.807, 9.943, 8.367], [10.144, 10.06, 9.772], [4.267, 8.124, 10.488], [4.597, 8.189, 5.828], [6.177, 4.528, 7.767], [0.676, 4.201, 8.393], [3.869, 1.725, 9.856], [8.748, 3.639, 7.669], [8.982, 10.395, 5.161], [0.545, 5.088, 16.084], [6.514, 6.339, 9.961], [1.889, 9.407, 6.729], [8.011, 6.479, 7.653], [9.818, 2.166, 9.574], [7.777, 0.654, 8.916], [2.163, 4.147, 9.115], [4.516, 2.015, 8.433], [1.878, 9.166, 11.145], [9.978, 0.842, 7.377], [9.97, 1.032, 5.761], [5.452, 10.163, 7.477], [8.366, 7.775, 5.338], [2.52, 2.7, 9.905], [2.732, 6.909, 7.034], [1.124, 1.456, 15.117], [0.962, 0.732, 5.154], [3.47, 0.171, 9.883], [4.913, 2.064, 10.998], [1.124, -0.162, 15.002], [9.45, 2.54, 5.402], [2.49, 1.681, 6.891], [6.291, 7.81, 12.074], [7.912, 9.303, 5.679], [5.916, 7.815, 10.547], [6.585, 9.021, 9.665], [9.066, 6.73, 6.393], [8.535, 5.651, 13.988], [4.341, 6.862, 6.689], [4.889, 5.607, 5.784], [3.482, 9.497, 11.024], [9.337, 5.275, 5.711], [9.742, 3.652, 8.914], [4.086, 10.058, 12.368], [0.046, 7.358, 6.723], [2.096, 5.213, 10.32], [9.123, 4.651, 10.057], [7.828, 9.237, 7.313], [9.408, 9.15, 22.092], [6.673, 5.761, 19.406], [5.257, 1.891, 15.82], [0.02, 0.4, 21.812], [6.739, 7.399, 23.183], [5.588, 2.15, 23.622], [4.148, 2.148, 22.102], [2.78, 9.141, 23.564], [1.125, 7.186, 18.258], [0.336, 5.65, 23.628], [3.504, 3.49, 17.716], [5.588, 5.653, 23.622], [9.215, 5.744, 19.896], [9.254, 9.107, 19.925], [6.74, 3.9, 23.188], [2.778, 5.644, 23.576], [3.973, 9.118, 19.988], [0.021, 3.898, 21.815], [9.405, 2.15, 22.094], [3.125, 8.38, 15.912], [2.742, 0.398, 21.617], [5.268, 3.898, 21.806], [2.779, 2.14, 23.581], [6.539, 7.856, 17.523], [9.406, 5.65, 22.091], [4.911, 9.464, 16.171], [0.336, 2.147, 23.632], [1.466, 1.994, 19.4], [8.878, 4.19, 17.733], [6.331, 3.292, 18.333], [1.015, 4.531, 18.864], [4.918, 2.015, 17.72], [10.245, 5.673, 17.932], [7.652, 6.866, 14.576], [-0.064, 8.991, 18.137], [5.269, 7.396, 21.796], [4.151, 5.646, 22.101], [2.746, 7.386, 21.616], [8.027, 2.154, 23.56], [7.776, 7.387, 19.412], [3.73, 0.323, 17.964], [1.684, 5.007, 13.454], [1.488, 7.395, 23.201], [1.486, 3.895, 23.208], [7.996, 3.9, 21.603], [4.022, 2.097, 19.989], [6.43, 8.132, 15.526], [7.996, 0.404, 21.603], [6.736, 0.4, 23.185], [6.702, 9.098, 19.749], [2.644, 7.512, 19.489], [8.027, 9.15, 23.552], [2.662, 3.747, 19.504], [8.727, 2.151, 19.88], [8.033, 0.291, 19.411], [2.743, 3.888, 21.624], [0.337, 9.148, 23.629], [4.153, 9.146, 22.094], [9.284, 0.154, 17.823], [1.488, 0.396, 23.203], [3.718, 7.81, 17.808], [0.024, 7.4, 21.807], [7.834, 4.025, 19.407], [5.588, 9.15, 23.615], [8.028, 5.654, 23.555], [3.546, 5.673, 19.827], [7.998, 7.398, 21.6], [6.401, 0.566, 18.214], [4.682, 7.199, 15.111], [5.266, 0.4, 21.8], [2.624, 0.474, 19.607], [5.251, 9.331, 18.313], [9.965, 3.576, 12.14], [1.957, 7.048, 15.022], [4.941, 0.283, 14.272], [1.693, 2.433, 12.84], [6.935, 9.762, 14.591], [7.198, 3.311, 11.421], [8.536, 9.037, 12.625], [7.801, 1.919, 15.316], [-0.02, 9.893, 14.001], [5.133, 5.462, 17.374], [9.119, 7.455, 17.801], [4.202, 6.159, 12.773], [2.715, 9.928, 14.662], [0.273, 2.423, 17.275], [1.432, 9.357, 19.452], [1.109, 9.509, 16.486], [0.378, 5.712, 11.659]]}, "run_times": ["melt and quench of 2 cells with the learned potential PET-MAD, 64 runs (161 atoms): 1,936 to 6,638 s each on 4 vCPUs (AMD EPYC, Intel Xeon).", "r²SCAN relaxation, 128 runs (161 atoms): 107 to 960 s each on 16 vCPUs (AMD EPYC, Intel Xeon).", "HSE06 single point, 4 runs (161 atoms): 423 to 945 s each on 16 vCPUs (AMD EPYC, Intel Xeon)."]}